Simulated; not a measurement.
{"formula": "Ag3SnF7", "space_group": "Cm", "property": "dielectric response", "method": {"name": "r²SCAN perturbation theory, at 0 K", "program": "dft", "known_error": "In our tests against measurements, in r²SCAN, electronic permittivities under 5, in transition metals' compounds, were typically 10% off (4 crystals), and static ones under 20 were 4% off (85, mostly measured at room temperature)."}, "notes": ["In our tests on crystals that have gaps under 1.5 eV and no Pb or Bi, the electronic permittivity was up to 40% off.", "The indices and the reflectance, at normal incidence, hold well below the gap and above the vibrations, and the polarisability is by Clausius and Mossotti's relation. A single permittivity is a mean over directions, and the single index and the reflectance follow from the mean electronic permittivity. The principal indices are listed lowest first, and the birefringence is their spread.", "Tensors have x along a and y in the plane of a and b, and a Born tensor is that of the atom at its site's listed position, with a row for each direction of the field. An element's sites are numbered in the structure's order.", "The listed frequencies are harmonic, at Γ and transverse, with each degenerate set given once. Stability away from Γ wasn't calculated.", "The static permittivity is for a cell that keeps its shape, so it leaves out any part from a piezoelectric strain.", "The values leave out spin–orbit coupling.", "The remaining notes are on the crystal's structure and ground state.", "r²SCAN puts Cu's and Ag's filled d levels too high, so such a compound's gap is typically 1 to 2 eV too narrow, and can close.", "With spin–orbit coupling a gap in r²SCAN is usually too narrow, so it needn't be nearer the real one than the gap without."], "caution": "Some of these results are doubtful; see the notes after them.", "structure": {"cell": {"a": 7.939, "b": 7.881, "c": 5.92, "beta": 121.99}, "sites": [["Ag", "2a", 0, 0, 0], ["Ag", "4b", 0.0093, 0.2472, 0.3947], ["Sn", "2a", 0.4781, 0, 0.8682], ["F", "2a", 0.2142, 0, 0.4928], ["F", "2a", 0.3209, 0, 0.038], ["F", "2a", 0.637, 0, 0.6998], ["F", "4b", 0.178, 0.3436, 0.1707], ["F", "4b", 0.4046, 0.2462, 0.734]], "relaxed_in": "r²SCAN", "starting_structure": "a calculated one from the Alexandria database"}, "values": {"static_permittivity": 10.0, "electronic_permittivity": 2.91, "ionic_permittivity": 7.14, "refractive_index": 1.71, "principal_refractive_indices": [1.703, 1.706, 1.709], "birefringence": 0.006, "reflectance_below_the_gap": 0.068, "electronic_polarisability_Å3_per_formula_unit": 14.6, "static_permittivity_tensor": [[6.98, 0, 0], [0, 14.3, 0], [0, 0, 8.88]], "electronic_permittivity_tensor": [[2.9, 0, 0], [0, 2.92, 0], [0, 0, 2.91]], "born_charges_e": [{"site": "Ag1", "mean": 1.41, "tensor": [[1.34, 0, 0.18], [0, 1.48, 0], [0.14, 0, 1.42]]}, {"site": "Ag2", "mean": 1.37, "tensor": [[1.58, 0.02, 0.07], [-0.02, 1.27, -0.04], [0.08, -0.02, 1.27]]}, {"site": "Sn", "mean": 4.07, "tensor": [[3.66, 0, 0.19], [0, 4.23, 0], [0.14, 0, 4.33]]}, {"site": "F1", "mean": -1.22, "tensor": [[-1.0, 0, -0.42], [0, -1.12, 0], [-0.46, 0, -1.53]]}, {"site": "F2", "mean": -1.16, "tensor": [[-1.5, 0, 0.22], [0, -0.96, 0], [0.22, 0, -1.01]]}, {"site": "F3", "mean": -1.17, "tensor": [[-1.31, 0, 0.12], [0, -1.04, 0], [0.03, 0, -1.14]]}, {"site": "F4", "mean": -1.17, "tensor": [[-1.24, 0.11, -0.22], [-0.01, -1.11, 0.41], [-0.16, 0.35, -1.16]]}, {"site": "F5", "mean": -1.17, "tensor": [[-0.93, 0.06, 0.01], [0.01, -1.44, 0.04], [0.04, -0.03, -1.14]]}], "infrared_active_frequencies_cm-1": [43, 61, 62, 69, 69, 77, 82, 97, 105, 114, 129, 140, 148, 152, 193, 226, 230, 254, 265, 267, 273, 298, 346, 374, 417, 426, 450, 454, 530, 538], "permittivity_that_each_adds": [2.54, 0.06, 0.08, 0.16, 0.22, 0.48, 0.01, 0.47, 0.08, 0.0, 0.34, 0.03, 0.28, 0.3, 0.15, 0.07, 0.11, 0.37, 0.49, 0.0, 0.45, 0.08, 0.01, 0.02, 0.01, 0.01, 0.11, 0.11, 0.0, 0.1], "other_optical_frequencies_cm-1": [], "highest_polar_longitudinal_frequency_cm-1": 571}, "ground_state": {"method": "r²SCAN", "program": "dft", "energy_above_hull_meV_per_atom": 30, "magnetic_order": "none"}, "notes_on_the_results": {"notes": ["The least direct gap is only 1.47 eV in r²SCAN, whose gaps are usually too narrow, so the electronic permittivity and the figures that grow with it may be too large. In our tests r²SCAN's ε∞ was 7% above measurement in GaAs, but 29% in Cu₂O, whose band edge has d states.", "Of the 7.14 that the ions add to the mean permittivity, 2.54 comes from the vibration at 43 cm⁻¹ (kinetic energy 74% F and 21% Ag). The polar vibrations' mean frequency, weighted by what each adds and taken over inverse squares, is 65 cm⁻¹.", "The lowest optical vibration's kinetic energy is 74% F and 21% Ag, and the highest one's 80% F and 20% Sn."]}, "run_times": {"this_property": ["r²SCAN DFPT Γ-point phonons, permittivity and Born charges with their ground state (11 atoms, 144 k-points, further k-points of its own for the field's response): 77 s on 16 vCPUs (AMD EPYC)."]}}